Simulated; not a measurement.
{"formula": "CdIn4Sb4Se", "space_group": "R3m", "property": "Seebeck coefficient against doping and temperature", "of": {"carriers": "holes"}, "method": {"name": "Boltzmann equation at a constant relaxation time, on HSE06's bands with spin–orbit coupling, as our own script fitted them to its levels and r²SCAN's", "program": "The DFT code and BoltzTraP2 26.3.1", "known_error": "In our tests on five undoped semimetals at 300 K, it had the wrong sign in two, and missed the measured coefficients by 8 to 79 μV/K, while it gave another, Fe₂VAl, a false gap of about 1 eV. In later tests with the DFT code on ScAs and WSi₂, whose bands overlap by over 1 eV, it had the right signs, and missed their small coefficients by up to 7 μV/K. In our tests on 16 doped crystals with gaps under 1 eV in r²SCAN, it missed 66 measured coefficients by 20 μV/K in the median, and nine in ten by under 70. Our checks add no k-points between the lines that a note describes, so a value can occasionally be off by several times what they show, above all where many bands cross near an edge, as in a supercell. The valence and conduction bands come so close near the Fermi level that the interpolation may not follow them, which our checks wouldn't show. That can put the mean conductivities about 10% off, the first set's mean coefficients about 10% or 10 μV/K, whichever is more, and the other values perhaps further."}, "notes": ["The undoped values hang on the gap, and the coefficient above all on the assumption that electrons and holes have the same relaxation time. At 300 K they hold only for a perfect crystal, since a real one's defects can outnumber so few carriers.", "Each mass is that of one parabolic band with as many holes and the same conductivity or Seebeck coefficient. Those are of the holes alone, and count the undoped crystal's own among them.", "While one sign of carrier conducts, the coefficient depends on how the relaxation time changes with energy, and not on its length. The second set of values has scattering in proportion to the density of states, which in doped crystals missed measurements by more, nearly always falling short, and sometimes had the wrong sign.", "Doping only moves the Fermi level in the static crystal's bands, which is crude at 10²¹ per cm³. Phonon drag and polarons are left out, and whether the crystal can be so doped or so heated isn't calculated."], "caution": "Some of these results are doubtful; see the notes after them.", "structure": {"cell": {"a": 4.57, "c": 55.59}, "sites": [["Cd", "3a", 0, 0, 0], ["In", "3a", 0, 0, 0.1983], ["In", "3a", 0, 0, 0.3957], ["In", "3a", 0, 0, 0.5997], ["In", "3a", 0, 0, 0.7968], ["Sb", "3a", 0, 0, 0.1473], ["Sb", "3a", 0, 0, 0.5487], ["Sb", "3a", 0, 0, 0.7458], ["Sb", "3a", 0, 0, 0.9501], ["Se", "3a", 0, 0, 0.3484]], "relaxed_in": "r²SCAN+rVV10", "starting_structure": "a calculated one, made by putting other elements into a structure from the Materials Project or the Crystallography Open Database and relaxing it with the learned potential PET-OMat"}, "values": {"net_doping_per_cm3": [1e+18, 1e+19, 1e+20, 1e+21], "seebeck_coefficient_microvolt_per_K": {"300 K": [257, 106, 36, null], "600 K": [8, 170, 83, null], "900 K": [-62, 130, 131, null]}, "seebeck_coefficient_with_scattering_by_density_of_states_microvolt_per_K": {"300 K": [-75, 54, -6, null], "600 K": [-123, -74, -7, null], "900 K": [-82, -124, -28, null]}, "seebeck_coefficient_by_axis_microvolt_per_K": {"a": {"300 K": [262, 106, 33, null], "600 K": [52, 174, 80, null], "900 K": [-24, 156, 127, null]}, "c": {"300 K": [67, 108, 135, null], "600 K": [-214, 45, 182, null], "900 K": [-192, -139, 210, null]}}, "conductivity_over_relaxation_time_1e18_per_ohm_m_s": {"300 K": [0.2, 1.5, 5.1, null], "600 K": [0.4, 1.1, 5.0, null], "900 K": [0.95, 1.0, 4.9, null]}, "conductivity_over_relaxation_time_by_axis_1e18_per_ohm_m_s": {"a": {"300 K": [0.3, 2.2, 7.5, null], "600 K": [0.5, 1.5, 7.3, null], "900 K": [1.1, 1.4, 6.9, null]}, "c": {"300 K": [0.016, 0.097, 0.39, null], "600 K": [0.2, 0.095, 0.56, null], "900 K": [0.65, 0.28, 0.68, null]}}, "undoped_seebeck_coefficient_microvolt_per_K": {"300 K": -101, "600 K": -85, "900 K": -86}, "undoped_seebeck_coefficient_with_scattering_by_density_of_states_microvolt_per_K": {"300 K": -163, "600 K": -94, "900 K": -73}, "undoped_seebeck_coefficient_by_axis_microvolt_per_K": {"a": {"300 K": -69, "600 K": -52, "900 K": -53}, "c": {"300 K": -235, "600 K": -198, "900 K": -186}}, "undoped_conductivity_over_relaxation_time_1e18_per_ohm_m_s": {"300 K": 0.092, "600 K": 0.47, "900 K": 1.0}, "undoped_conductivity_over_relaxation_time_by_axis_1e18_per_ohm_m_s": {"a": {"300 K": 0.11, "600 K": 0.55, "900 K": 1.2}, "c": {"300 K": 0.053, "600 K": 0.32, "900 K": 0.77}}, "undoped_carriers_of_each_sign_per_cm3": {"300 K": 8.5e+16, "600 K": 7.2e+17, "900 K": 2.3e+18}, "fermi_level_below_the_valence_band_top_eV": {"300 K": [-0.02, 0.06, 0.23, null], "600 K": [-0.1, 0.01, 0.21, null], "900 K": [-0.16, -0.05, 0.18, null]}, "conductivity_mass_in_electron_masses": {"300 K": [0.14, 0.19, 0.55, null], "600 K": [0.24, 0.28, 0.56, null], "900 K": [0.35, 0.38, 0.58, null]}, "seebeck_mass_in_electron_masses": {"300 K": [0.19, 0.18, 0.26, null], "600 K": [0.2, 0.2, 0.31, null], "900 K": [0.25, 0.25, 0.37, null]}, "highest_power_factor_over_relaxation_time_1e10_W_per_m_K2_s": {"300 K": 2.5, "600 K": 7.3, "900 K": 14}, "doping_at_that_power_factor_per_cm3": {"300 K": 4e+20, "600 K": 4e+20, "900 K": 5e+20}, "seebeck_coefficient_at_that_power_factor_microvolt_per_K": {"300 K": 42, "600 K": 70, "900 K": 91}, "with_a_coefficient_of_at_least_100_microvolt_per_K": {"highest_power_factor_over_relaxation_time_1e10_W_per_m_K2_s": {"300 K": 2.0, "600 K": 3.4, "900 K": 13}, "doping_at_that_power_factor_per_cm3": {"300 K": 4e+18, "600 K": 2e+19, "900 K": 4e+20}, "seebeck_coefficient_at_that_power_factor_microvolt_per_K": {"300 K": 168, "600 K": 141, "900 K": 100}}, "gap_of_these_bands_eV": 0.09}, "ground_state": {"method": "r²SCAN+rVV10", "program": "dft", "energy_above_hull_meV_per_atom": 18, "magnetic_order": "none"}, "notes_on_the_results": {"notes": ["The bands are r²SCAN's, corrected by a fit to HSE06's own levels at 54 k-points. Near the edges the fit misses a point that is left out of it by about 26 meV, on average.", "The bands have a gap of 0.09 eV, against next to no gap or overlap in r²SCAN with spin–orbit coupling. A narrow gap or an overlap can change much with the method, and these results with it.", "The sums count the calculated bands' states within 1.2 eV of the band edges, with BoltzTraP2's limit on the Fermi function's argument (fd._FD_XMAX) set to 60. For the second set, our script finds the mean squared velocity at each energy in bins of 0.005 meV, on up to eight randomly shifted k-meshes.", "BoltzTraP2 interpolated the bands from 151 k-points that symmetry leaves distinct, and misses further points near the edges by about 2 meV. The crystal's lattice planes lie up to 18.5 Å apart, so each k-point near a band edge was put on a line of 16 across the zone, at right angles to those planes. As a check, the sums were repeated with lines of half as many, and with a Fourier series that is smoother from one line to the next, and on a coarser mesh of the interpolated bands, each time with other random shifts. That changes the given tables of Seebeck coefficients and conductivities by 5% or less, with a coefficient's size taken as at least 86 μV/K and at most 500.", "The undoped crystal's own electrons and holes change the coefficient by 10 μV/K or more up to 10¹⁸ per cm³ at 300 K, up to 10¹⁹ at 600 K and up to 10¹⁹ at 900 K, and the second set's often at heavier doping and lower temperature too. Those values, of which some even have their sign reversed, hang on the gap, and on giving electrons and holes the same relaxation time.", "A null Seebeck coefficient at one doping is where the Fermi level would lie over 0.5 eV beyond the gap, which wasn't calculated.", "The values without an axis are for grains of all orientations side by side. It can conduct under 5% as well along c as it does at best, so the coefficient there is of little use, and a few carriers of the other sign can set it.", "The highest power factor is sought among the dopings of 10¹⁷ to 10²¹ per cm³ that give the coefficient the carriers' own sign, and leave the Fermi level within 0.5 eV of the gap. At 300, 600 and 900 K its coefficient is under 100 μV/K in size, so the carriers' own conduction of heat would leave a poor thermoelectric.", "The remaining notes are on the crystal's structure and ground state.", "In r²SCAN+rVV10, a gap as narrow as this crystal's is often half the real one, or less."]}, "run_times": {"this_property": ["r²SCAN single point, 2 runs (10 atoms): 6 s (25 k-points) and 20 s (289 k-points) on 4 vCPUs (AMD EPYC).", "r²SCAN single point with band energies (10 atoms, 169 k-points, bands at 88 k-points): 12 s on 16 vCPUs (AMD EPYC).", "r²SCAN single point with band energies, 2 runs (10 atoms, 169 k-points, bands at 3 k-points): 14 s each on 4 vCPUs (AMD EPYC).", "r²SCAN+SOC single point with band energies, 6 runs (10 atoms, 196 k-points): from 16 s (bands at 4 k-points) to 2.9 min (bands at 96 k-points) on 16 vCPUs, summing to 5.7 min.", "Gaussian-process model of a hybrid's correction to the bands, 5 runs: 1 to 2 s each on 4 vCPUs, summing to 7 s.", "HSE06+SOC single point with band energies, 5 runs (10 atoms, 16 k-points, light settings): from 6.8 min to 12 min (both of those: bands at 12 k-points) on 32 vCPUs (AMD EPYC), summing to 45 min.", "BoltzTraP2, band interpolation and Boltzmann transport, 4 runs (10 atoms, 24 bands): from 38 s to 58 s (both of those: 151 irreducible k-points) on 4 vCPUs (AMD EPYC), summing to 3.2 min.", "Together these used 26 vCPU-hours."]}}